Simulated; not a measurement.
{"formula": "NbNi6Ga", "space_group": "P-6m2", "property": "plasma frequency and Fermi velocity", "method": {"name": "r²SCAN", "program": "The DFT code and BoltzTraP2 26.3.1", "known_error": "In our tests on 28 metals, its plasma frequencies missed the measured ones by 13% in the median and were mostly too high, most of all in the magnets Fe and FeSn, at 1.7 and 2.6 times the measured."}, "notes": ["BoltzTraP2 interpolated the bands from 189 irreducible k-points. The sums over the Fermi surface are at 300 K, without spin–orbit coupling. The plasma frequency is Drude's, unscreened. All electrons are taken to have one mean free path λ, which isn't calculated. Correlations that make electrons heavier are left out."], "structure": {"cell": {"a": 5.08, "c": 4.135}, "sites": [["Nb", "1a", 0, 0, 0], ["Ni", "3j", 0.503, 0.497, 0], ["Ni", "3k", 0.8276, 0.1724, 0.5], ["Ga", "1d", "1/3", "2/3", 0.5]], "relaxed_in": "r²SCAN", "starting_structure": "a calculated one from the Alexandria database"}, "values": {"plasma_frequency_eV": 2.14, "rms_fermi_velocity_1e5_m_per_s": 2.07, "resistivity_times_mean_free_path_1e-16_ohm_m2": 24.9, "lowest_plasma_frequency_eV": 1.8, "highest_plasma_frequency_eV": 2.71, "resistivity_times_mean_free_path_along_best_axis_1e-16_ohm_m2": 13.7, "resistivity_times_mean_free_path_along_worst_axis_1e-16_ohm_m2": 42.0}, "ground_state": {"method": "r²SCAN", "program": "dft", "energy_above_hull_meV_per_atom": 75, "magnetic_order": "none"}, "notes_on_the_results": {"notes": ["The plasma frequency is 1.80 eV in the ab plane and 2.71 along c, with a root mean square of 2.14. On their own k-mesh, these sums have 0.48 states per eV and atom at the Fermi level.", "The resistivity times λ is 42.0 × 10⁻¹⁶ Ω m² in the ab plane and 13.7 along c, with a harmonic mean of 24.9.", "The remaining notes are on the crystal's structure and ground state.", "The crystal lies 75 meV per atom above another structure of this formula, one built by analogy with a form of TaNi₆Ga, in space group P4/mmm."]}, "run_times": {"this_property": ["r²SCAN single point with band energies, 2 runs (8 atoms, 640 k-points): 22 s (bands at 72 k-points) and 32 s (bands at 189 k-points) on 4 vCPUs (Intel Xeon).", "r²SCAN single point with band energies (8 atoms, 640 k-points, bands at 320 k-points): 18 s on 16 vCPUs (Intel Xeon).", "BoltzTraP2, band interpolation and Boltzmann transport, 2 runs (8 atoms, 8 bands): 4 s (72 irreducible k-points) and 6 s (189 irreducible k-points) on 4 vCPUs (AMD EPYC).", "Together these used 9.1 vCPU-minutes."]}}